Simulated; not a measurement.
{"formula": "LaVO4", "space_group": "P2_1/c", "property": "formation and cohesive energy", "units": {"formation energy": "eV per atom", "cohesive energy": "eV per atom"}, "notes": ["The measured volume is a single paper's, mostly at room temperature, and other papers' can differ from it by 1 or 2%.", "These energies are for 0 K, without zero-point motion, and without spin–orbit coupling unless their method names it.", "The starting structure is a measured one from the Crystallography Open Database, with 24 atoms in the primitive cell.", "The ground states with a U are in PBE+U (U = 2.4 eV on V).", "A method without structure_from relaxed the crystal itself. Its time sums all of its runs on this crystal, with any search of magnetic orders. A method with structure_from starts from that ground state, whose runs its time leaves out, and so does one with relaxed_again_from, which then relaxes the crystal by its own method. Runs on elements and free atoms, which many crystals share, are mostly left out too. Machines differ, so like runs' times can differ severalfold. K-points are counted before symmetry."], "calculated": {"the local density approximation": [{"method": "LDA", "program": "our DFT code", "notes": ["Its PAW files were made for PBE, and in tests two programs' LDA formation energies typically differed by 0.01 eV per atom, and by 0.02 in oxides."], "values": {"formation energy": -3.314}, "volume_above_measured_percent": -5.1, "vCPU_hours": 0.26, "longest_run": "Our DFT code, LDA single point with band energies (24 atoms, 36 k-points, bands at 90 k-points): 28 s on 16 vCPUs (AMD EPYC)"}], "GGAs": [{"method": "BLYP", "program": "our DFT code", "values": {"formation energy": -3.185}, "volume_above_measured_percent": 6.4, "vCPU_hours": 0.25, "longest_run": "Our DFT code, BLYP single point (24 atoms, 36 k-points, spin-polarised): 22 s on 4 vCPUs (AMD EPYC)"}, {"method": "PBE", "program": "VASP 6.6.1", "values": {"formation energy": -3.027}, "volume_above_measured_percent": 2.4}, {"method": "PBE", "program": "our DFT code", "values": {"formation energy": -3.023}, "volume_above_measured_percent": 2.4, "vCPU_hours": 0.25, "longest_run": "Our DFT code, PBE single point (24 atoms, 36 k-points, spin-polarised): 23 s on 4 vCPUs (AMD EPYC)"}, {"method": "PBEsol", "program": "our DFT code", "values": {"formation energy": -3.068}, "volume_above_measured_percent": -2.0, "vCPU_hours": 0.36, "longest_run": "Our DFT code, PBEsol single point (24 atoms, 36 k-points, spin-polarised): 43 s on 4 vCPUs (Intel Xeon)"}, {"method": "PBEsol", "program": "VASP 6.6.1", "values": {"formation energy": -3.077}, "volume_above_measured_percent": -2.1}, {"method": "revPBE", "program": "our DFT code", "values": {"formation energy": -2.888}, "volume_above_measured_percent": 5.2, "vCPU_hours": 0.23, "longest_run": "Our DFT code, revPBE single point (24 atoms, 36 k-points, spin-polarised): 22 s on 4 vCPUs (AMD EPYC)"}, {"method": "RPBE", "program": "our DFT code", "values": {"formation energy": -2.886}, "volume_above_measured_percent": 6.3, "vCPU_hours": 0.23, "longest_run": "Our DFT code, RPBE single point (24 atoms, 36 k-points, spin-polarised): 23 s on 4 vCPUs (AMD EPYC)"}], "GGAs with dispersion forces": [{"method": "BEEF-vdW", "program": "VASP 6.6.1", "values": {"formation energy": -3.058}, "volume_above_measured_percent": 3.9}, {"method": "optB86b-vdW", "program": "VASP 6.6.1", "values": {"formation energy": -3.195}, "volume_above_measured_percent": -0.4}, {"method": "optB88-vdW", "program": "VASP 6.6.1", "values": {"formation energy": -3.289}, "volume_above_measured_percent": 0.7}, {"method": "PBE+D3", "program": "our DFT code", "values": {"formation energy": -3.039}, "volume_above_measured_percent": -0.1, "vCPU_hours": 0.27, "longest_run": "Our DFT code, PBE+D3 single point with band energies (24 atoms, 36 k-points, bands at 90 k-points): 32 s on 16 vCPUs (AMD EPYC)"}, {"method": "rev-vdW-DF2", "program": "VASP 6.6.1", "values": {"formation energy": -3.185}, "volume_above_measured_percent": -0.1}, {"method": "revPBE+D3", "program": "our DFT code", "values": {"formation energy": -2.923}, "volume_above_measured_percent": 0.1, "vCPU_hours": 0.37, "longest_run": "Our DFT code, revPBE+D3 single point with band energies (24 atoms, 36 k-points, bands at 90 k-points): 32 s on 16 vCPUs (AMD EPYC)"}, {"method": "rVV10", "program": "VASP 6.6.1", "values": {"formation energy": -3.225}, "volume_above_measured_percent": 2.4}, {"method": "vdW-DF-cx", "program": "VASP 6.6.1", "values": {"formation energy": -3.124}, "volume_above_measured_percent": -1.5}, {"method": "vdW-DF2", "program": "VASP 6.6.1", "values": {"formation energy": -3.388}, "volume_above_measured_percent": 7.3}, {"method": "vdW-DF3-opt2", "program": "VASP 6.6.1", "values": {"formation energy": -3.217}, "volume_above_measured_percent": -0.6}], "meta-GGAs": [{"method": "LAK", "program": "VASP 6.6.1", "values": {"formation energy": -3.327}, "volume_above_measured_percent": 2.9, "notes_on_the_results": {"notes": ["Its formation energy is from double hcp La (space group P6_3/mmc, antiferromagnetic in LAK, unlike the real metal), bcc V (space group Im-3m, antiferromagnetic in LAK, unlike the real metal) and O₂ molecules."]}}, {"method": "MS2", "program": "VASP 6.6.1", "values": {"formation energy": -3.102}, "volume_above_measured_percent": -0.9}, {"method": "revTPSS", "program": "VASP 6.6.1", "notes": ["In our tests this functional took one or more elements, which it isn't run on, to energies that seem too low by over 0.1 eV per atom. A compound could do the same."], "values": {"formation energy": -3.001}, "volume_above_measured_percent": 0.1}, {"method": "r²SCAN", "program": "our DFT code", "values": {"formation energy": -3.277, "cohesive energy": 6.6}, "volume_above_measured_percent": 0.2, "vCPU_hours": 0.27, "longest_run": "Our DFT code, r²SCAN single point with band energies (24 atoms, 36 k-points, bands at 90 k-points): 13 s on 16 vCPUs (AMD EPYC)"}, {"method": "r²SCAN", "program": "VASP 6.6.1", "values": {"formation energy": -3.291, "cohesive energy": 6.59}, "volume_above_measured_percent": 0.0}, {"method": "r²SCAN", "program": "ABINIT 10.8.3", "notes": ["With this program's PAW files, the formation energies of some oxides, nitrides and fluorides lay 0.04 to 0.07 eV per atom from another program's in tests."], "values": {"formation energy": -3.237}, "volume_above_measured_percent": 0.8}, {"method": "r²SCAN+D3", "program": "our DFT code", "values": {"formation energy": -3.287}, "volume_above_measured_percent": -0.9, "vCPU_hours": 0.3, "longest_run": "Our DFT code, r²SCAN+D3 single point (24 atoms, 36 k-points, spin-polarised): 14 s on 16 vCPUs (AMD EPYC)"}, {"method": "r²SCAN+D4", "program": "our DFT code", "values": {"formation energy": -3.322}, "volume_above_measured_percent": -0.7, "vCPU_hours": 0.29, "longest_run": "Our DFT code, r²SCAN+D4 single point with band energies (24 atoms, 36 k-points, bands at 90 k-points): 25 s on 16 vCPUs (AMD EPYC)"}, {"method": "r²SCAN+rVV10", "program": "our DFT code", "values": {"formation energy": -3.318, "cohesive energy": 6.74}, "volume_above_measured_percent": -1.1, "vCPU_hours": 0.37, "longest_run": "Our DFT code, r²SCAN+rVV10 relaxation (24 atoms, 36 k-points, 6 steps): 22 s on 16 vCPUs (AMD EPYC)"}, {"method": "SCAN", "program": "VASP 6.6.1", "values": {"formation energy": -3.318}, "volume_above_measured_percent": -0.6, "notes_on_the_results": {"notes": ["Its formation energy is from double hcp La (space group P6_3/mmc), bcc V (space group Im-3m, ferromagnetic in SCAN, unlike the real metal) and O₂ molecules."]}}], "functionals with a Hubbard U": [{"method": "PBE+U", "program": "our DFT code", "is_fitted_to_such_measurements": true, "notes": ["The reference energies of O₂, F₂, Cl₂ and each metal with a U, and most values of U, were fitted to measured formation enthalpies, which may have included this crystal's."], "values": {"formation energy": -3.171}, "volume_above_measured_percent": 2.5, "vCPU_hours": 0.36, "longest_run": "Our DFT code, PBE+U single point with band energies (24 atoms, 120 k-points, bands at 46 k-points): 29 s on 16 vCPUs (AMD EPYC)"}], "hybrid functionals": [{"method": "B3LYP", "program": "our DFT code", "values": {}, "volume_above_measured_percent": 3.4, "vCPU_hours": 0.68, "longest_run": "Our DFT code, B3LYP relaxation (24 atoms, 12 k-points, 6 steps): 48 s on 16 vCPUs (AMD EPYC)"}, {"method": "HSE06", "program": "our DFT code", "values": {"formation energy": -3.132}, "volume_above_measured_percent": 0.0, "vCPU_hours": 0.63, "longest_run": "Our DFT code, HSE06 relaxation (24 atoms, 12 k-points, 5 steps): 52 s on 16 vCPUs (AMD EPYC)", "notes_on_the_results": {"notes": ["Its formation energy is from double hcp La (space group P6_3/mmc), bcc V (space group Im-3m, ferromagnetic in the lowest state that our search found in HSE06, unlike the real metal; the moments lower it by about 35 meV per atom) and O₂ molecules."]}}, {"method": "HSE06+D3", "program": "our DFT code", "values": {"formation energy": -3.123}, "volume_above_measured_percent": -3.0, "vCPU_hours": 0.85, "longest_run": "Our DFT code, HSE06+D3 relaxation (24 atoms, 12 k-points, 5 steps): 83 s on 16 vCPUs (AMD EPYC)", "notes_on_the_results": {"notes": ["Its formation energy is from double hcp La (space group P6_3/mmc), bcc V (space group Im-3m, ferromagnetic in the lowest state that our search found in HSE06+D3, unlike the real metal; the moments lower it by about 35 meV per atom) and O₂ molecules."]}}, {"method": "HSEsol", "program": "our DFT code", "values": {"formation energy": -3.19}, "volume_above_measured_percent": -2.9, "vCPU_hours": 3.4, "longest_run": "Our DFT code, HSEsol relaxation (24 atoms, 12 k-points, 6 steps): 9.5 min on 16 vCPUs (AMD EPYC)", "notes_on_the_results": {"notes": ["Its formation energy is from double hcp La (space group P6_3/mmc), bcc V (space group Im-3m, ferromagnetic in the lowest state that our search found in HSEsol, unlike the real metal) and O₂ molecules."]}}, {"method": "PBE0", "program": "our DFT code", "values": {}, "volume_above_measured_percent": 0.0, "vCPU_hours": 0.72, "longest_run": "Our DFT code, PBE0 relaxation (24 atoms, 12 k-points, 6 steps): 45 s on 16 vCPUs (AMD EPYC)"}, {"method": "r²SCAN0", "program": "our DFT code", "values": {}, "volume_above_measured_percent": -1.2, "vCPU_hours": 0.71, "longest_run": "Our DFT code, r²SCAN0 relaxation (24 atoms, 12 k-points, 5 steps): 48 s on 16 vCPUs (AMD EPYC)"}, {"method": "r²SCANh", "program": "our DFT code", "values": {}, "volume_above_measured_percent": -0.4, "vCPU_hours": 0.65, "longest_run": "Our DFT code, r²SCANh relaxation (24 atoms, 12 k-points, 5 steps): 40 s on 16 vCPUs (AMD EPYC)"}]}, "without_a_value": [{"methods": ["AM05 in VASP"], "why": "It ran, and gave no value of this that we count. Its report says: Elemental O couldn't be calculated in AM05, so there is no formation energy."}, {"methods": ["r²SCAN-L in VASP"], "why": "Our set-up doesn't run it."}, {"methods": ["OFR2 in VASP"], "why": "Our set-up doesn't run it."}]}